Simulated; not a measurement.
{"formula": "MgTi2O4", "space_group": "P2_1", "property": "Bader charges", "method": {"name": "r²SCAN+U (U = 1.4 eV on Ti), with Bader's analysis of the density", "program": "our DFT code", "known_error": "In our tests on over 100 crystals, our DFT code's and VASP's mean charges of an element differed by 0.01 e in the median, and by about 0.3 e at most, in perchlorates, where our DFT code's match a calculation with all the electrons."}, "notes": ["Sites are numbered by element in the order of the structure's list, and are given only where an element's atoms differ by 0.05 e or more.", "A Bader charge is not an oxidation state: in a salt it's usually smaller, and in an alloy it also counts how the atoms share the space.", "Our own script averages the atoms' charges, and gives any maximum of the density on a bond between two like atoms of a non-metal or metalloid to those atoms.", "The remaining notes are on the crystal's structure and ground state.", "r²SCAN+U can choose the wrong magnetic order, or give one to a crystal that really has none.", "A U can give moments to a compound with one d electron that really has none, as it does the metal SrVO₃, and VO₂, whose ions really pair.", "With a U, an order of the d orbitals can distort a crystal far more than it really does."], "structure": {"cell": {"a": 3.002, "b": 9.738, "c": 5.249, "beta": 90.15}, "sites": [["Mg", "2a", 0.0078, 0, 0.1989], ["Ti", "2a", 0.0049, 0.782, 0.8102], ["Ti", "2a", 0.4918, 0.2209, 0.6878], ["O", "2a", 0.0048, 0.1417, 0.9055], ["O", "2a", 0.0138, 0.8488, 0.4681], ["O", "2a", 0.4927, 0.3769, 0.9737], ["O", "2a", 0.4943, 0.6379, 0.656]], "relaxed_in": "r²SCAN+U (U = 1.4 eV on Ti)", "starting_structure": "a calculated one from the Materials Project"}, "values": {"mean_charges_e": {"Mg": 1.76, "Ti": 2.0, "O": -1.44}, "charges_of_unlike_sites_e": {"O1": -1.4, "O2": -1.4, "O3": -1.49, "O4": -1.47}, "mean_basin_volumes_Å3": {"Mg": 4.7, "Ti": 8.4, "O": 13.8}}, "ground_state": {"method": "r²SCAN+U", "program": "our DFT code", "energy_above_hull_meV_per_atom": 59, "magnetic_order": "antiferromagnetic"}, "notes_on_the_results": {"notes": ["The remaining notes are on the crystal's structure and ground state.", "The crystal's relaxation began in space group Pmmn with 28 atoms in the primitive cell, and didn't keep that symmetry.", "The crystal lies 59 meV per atom above another structure of this formula, one from the Materials Project in space group P4_1."]}, "run_times": {"this_property": ["Our DFT code, r²SCAN+U single point with Bader charges (56 atoms, 60 k-points, spin-polarised): 1.9 min on 16 vCPUs (AMD EPYC)."]}}